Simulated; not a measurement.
{"material": "AlN with Sc on 16.7% of the cation sites, as a (0001) film at 0% biaxial strain", "series": ["AlN with n Sc on cation sites, in a cell of 48 formula units, as a film at 0% strain: the number n changes", "AlN with 8 X on cation sites, in a cell of 48 formula units, as a film at 0% strain: the element X changes", "AlN with 8 Sc on cation sites, in a cell of 48 formula units, as a film: the strain changes"], "method": "Plane-wave PAW DFT in our DFT code, with static nuclei, in a neutral periodic cell of 48 formula units, Al40Sc8N48. Structures were searched with the learned potential PET-MAD, which also proposed the steps, and relaxed on r²SCAN+rVV10's forces at the k-point (¼, ¼, ¼). Values in r²SCAN, PBEsol and LDA are each relaxed again in that functional, on its own lattice, and HSE06's are single points on the r²SCAN+rVV10 structures. Energies, gaps and charges are taken on four k-points that include Γ, after a search for lower electronic states, which also tries spin in the main method, and in the others if the gap is narrow. A gap is between the last filled and the first empty level there, a defect's included. The smooth cutoff is centred at 570 eV, or 510 eV in HSE06. The film is a bulk cell with no surfaces, whose plane is held at this strain from the same composition's stress-free wurtzite phase (positive is tensile). Its height is free. The cations are in one fixed quasi-random arrangement. Coordinations are Hoppe's effective ones, with their weighted bond lengths. The dopants' and vacancies' sites aren't searched again in the reversed state, so it can differ in energy. Uniform reversal is a climbing elastic band on which the columns of atoms along c are held in step. The atoms are otherwise free. A barrier is its top over the starting state. That top wasn't tested for a second unstable direction, so a lower way may lie beside it. The polarisation is half the charge that a reversal moves along c, by Berry phases. Those phases, and the images' and the reversed state's energies, are at (¼, ¼, ¼). The steepest slope is the field along c at which the band's own path would run downhill throughout. Nothing is relaxed in a field, so it only estimates the intrinsic coercive field. Real films switch by nuclei and moving walls, at lower fields. The free path holds no atoms, and its barrier depends on the cell's size. It was searched with PET-MAD, on which its way between the saddles rests. The other methods have only the saddle that is highest in the main one.", "known_errors": ["The checks against measurements give mean differences, for r²SCAN+rVV10 unless another method is named. Our marks were set beforehand. A value's is in brackets, and changes between compositions or stresses have to be within 50% of their size, with 80% going the right way.", "The polarisation, against the remanent one of AlScN, AlBN, AlYN, AlGdN, GaScN and ZnMgO films: 7% off on 15 values (mark 10%); the changes are 37% off; 6 of 6 go the right way. This met our marks.", "The steepest slope of a uniform reversal's energy against its polarisation, in stress-free cells, against alloy films' coercive fields: 4.0 times as large on 9 values (mark 50%). This missed our marks. In clamped AlScN it's 6 times. Films switch by nuclei and moving walls.", "That slope's relative changes, against those of coercive fields: the changes are 39% off; 12 of 14 go the right way. This met our marks.", "Barriers have no measured values. Other dopants weren't checked, nor the effects of vacancies.", "VASP's r²SCAN+rVV10 differs by 1% on 6 barriers (of 228 meV per formula unit on average).", "In undoped crystals, on 24 barriers (of 409 meV per formula unit on average), the differences from the RPA are 3% for r²SCAN+rVV10, 4% for r²SCAN, 8% for PBEsol, 4% for LDA and 2% for HSE06.", "The free path is searched twice, the second time harder, and the lower sound one is kept. ", "Our DFT code warns that the Berry phases' mesh is coarse, but 2×2×4 k-points changed 7 polarisations by 0.2% at most.", "Another quasi-random arrangement of the dopants changed 12 uniform barriers by 4% on average, and 19 meV per formula unit at most."], "starting_state": {"r²SCAN+rVV10": {"a_A": 3.18, "c_A": 4.997, "c_over_a": 1.571, "mean_u": 0.3871, "least_and_most_buckling_of_a_column_A": [0.35, 0.62], "volume_per_cation_site_A3": 21.88, "by_element": {"Al": {"coordination": 4.0, "bond_A": 1.898, "bader_charge_e": 2.5}, "Sc": {"coordination": 4.0, "bond_A": 2.064, "bader_charge_e": 1.89}, "N": {"coordination": 3.9, "bond_A": 1.915, "bader_charge_e": -2.4}}, "mean_stress_in_the_plane_GPa": 0.0}, "gap_eV": {"r²SCAN+rVV10": 4.26, "HSE06": 5.16}}, "uniform_reversal": {"by the layered hexagonal structure": {"motion": "Each buckled layer flattens, and buckles the other way.", "barrier_meV_per_formula_unit": {"r²SCAN+rVV10": 330.3, "r²SCAN": 337.5, "PBEsol": 288.5, "LDA": 289.0, "HSE06": 327.2}, "polarisation_uC_per_cm2": {"r²SCAN+rVV10": 123.5, "r²SCAN": 123.5, "PBEsol": 122.3, "LDA": 123.8}, "steepest_slope_as_a_field_there_and_back_MV_per_cm": {"r²SCAN+rVV10": [30.7, 30.8], "r²SCAN": [30.9, 31.0], "PBEsol": [27.2, 27.3], "LDA": [28.0, 28.1]}, "reversed_state's_energy_meV_per_formula_unit": {"r²SCAN+rVV10": 1.1, "r²SCAN": 1.1, "PBEsol": 0.9, "LDA": 0.9}, "r²SCAN+rVV10": {"anions'_mean_travel_against_the_cations_A": 1.128, "effective_charge_of_an_anion_over_that_travel_e": -2.99, "images": {"charge_switched_uC_per_cm2": [0.0, 7.9, 19.7, 36.5, 58.8, 89.1, 123.7, 157.9, 188.3, 210.5, 227.3, 239.1, 246.9], "energy_meV_per_formula_unit": [0.0, 15.7, 61.5, 131.4, 213.8, 295.5, 330.2, 296.2, 214.7, 132.7, 62.7, 16.6, 1.1], "largest_force_left_eV_per_A": 0.03}}, "top": {"r²SCAN+rVV10": {"a_A": 3.18, "c_A": 4.443, "c_over_a": 1.397, "mean_u": 0.5002, "least_and_most_buckling_of_a_column_A": [-0.01, 0.0], "volume_per_cation_site_A3": 19.46, "by_element": {"Al": {"coordination": 3.5, "bond_A": 1.838, "bader_charge_e": 2.52}, "Sc": {"coordination": 4.4, "bond_A": 2.025, "bader_charge_e": 1.85}, "N": {"coordination": 3.5, "bond_A": 1.86, "bader_charge_e": -2.41}}, "mean_stress_in_the_plane_GPa": -30.6}, "gap_eV": {"r²SCAN+rVV10": 2.38, "HSE06": 3.2}}}}, "lowest_free_path_found": {"search": "PET-MAD relaxed 10 paths, towards 1 reversed state. The one that was kept, by its r²SCAN+rVV10 top, began as the route by the layered hexagonal structure, taken by single columns. It has 19 high summits in PET-MAD, of which r²SCAN+rVV10 refined 1.", "barrier_meV_per_formula_unit": {"r²SCAN+rVV10": 77.8, "r²SCAN": 74.7, "PBEsol": 75.0, "LDA": 77.9, "HSE06": 74.6}, "r²SCAN+rVV10": {"barrier_eV_per_cell": 3.73, "barrier_over_the_lowest_uniform_one": 0.24, "columns_at_the_top": {"under a fifth of the way": 14, "on their way": 1, "over four fifths of the way": 9}}, "top": {"r²SCAN+rVV10": {"a_A": 3.18, "c_A": 5.054, "c_over_a": 1.589, "mean_u": 0.4736, "least_and_most_buckling_of_a_column_A": [-0.63, 0.64], "volume_per_cation_site_A3": 22.13, "by_element": {"Al": {"coordination": 3.9, "bond_A": 1.889, "bader_charge_e": 2.5}, "Sc": {"coordination": 3.9, "bond_A": 2.059, "bader_charge_e": 1.89}, "N": {"coordination": 3.8, "bond_A": 1.906, "bader_charge_e": -2.4}}, "mean_stress_in_the_plane_GPa": -1.7}, "gap_eV": {"r²SCAN+rVV10": 3.97, "HSE06": 4.77}}}, "changes": {"from": "AlN with Sc on 16.7% of the cation sites, stress-free", "the barrier to uniform reversal by the layered hexagonal structure, in meV per formula unit": {"r²SCAN+rVV10": 180.9, "r²SCAN": 178.8, "PBEsol": 172.5, "LDA": 177.3, "HSE06": 180.3, "methods_agree_on_the_sign": "yes"}, "the barrier on the lowest free path found, in meV per formula unit": {"r²SCAN+rVV10": 1.0, "r²SCAN": 0.7, "PBEsol": 1.2, "LDA": 1.5, "HSE06": 0.9, "methods_agree_on_the_sign": "too close to tell"}, "the polarisation that reverses by the layered hexagonal structure, in μC/cm²": {"r²SCAN+rVV10": 0.1, "r²SCAN": 0.0, "PBEsol": 0.0, "LDA": 0.0, "methods_agree_on_the_sign": "too close to tell"}}, "r²SCAN+rVV10_structure_at_the_top_by_the_layered_hexagonal_structure": {"cell_A": [[9.54, 0.0, 0.0], [0.0, 11.016, 0.0], [0.0, 0.0, 8.886]], "fractional_positions": {"Al": "0.0015 0.0019 0.9709; 0.1634 0.2479 0.9696; 0.9990 0.1643 0.2210; 0.1646 0.4107 0.2187; 0.9949 0.0013 0.4725; 0.1593 0.2477 0.4735; 0.9961 0.1669 0.7225; 0.1595 0.4104 0.7235; 0.0038 0.5013 0.9678; 0.1636 0.7541 0.9706; 0.0038 0.6706 0.2194; 0.1637 0.9224 0.2182; 0.9978 0.5021 0.4758; 0.1603 0.7529 0.4725; 0.9979 0.6664 0.7241; 0.1608 0.9214 0.7248; 0.3293 0.0016 0.9707; 0.4984 0.2481 0.9727; 0.3296 0.1696 0.2187; 0.5001 0.4062 0.2204; 0.5039 0.2451 0.4714; 0.3290 0.1653 0.7247; 0.3314 0.4946 0.9709; 0.4990 0.7504 0.9683; 0.4985 0.9249 0.2215; 0.5041 0.7525 0.4754; 0.5022 0.9213 0.7218; 0.8347 0.2529 0.9696; 0.6671 0.1642 0.2235; 0.6726 0.9993 0.4727; 0.8330 0.2500 0.4742; 0.6705 0.1641 0.7203; 0.8378 0.4180 0.7230; 0.6680 0.5007 0.9699; 0.8381 0.7480 0.9694; 0.8379 0.9187 0.2231; 0.6715 0.5008 0.4743; 0.8364 0.7509 0.4747; 0.6730 0.6710 0.7229; 0.8370 0.9157 0.7207", "Sc": "0.3313 0.0014 0.4723; 0.5069 0.4101 0.7239; 0.3293 0.6650 0.2195; 0.3310 0.4920 0.4701; 0.3307 0.6701 0.7226; 0.6693 0.9995 0.9714; 0.8385 0.4157 0.2213; 0.6681 0.6706 0.2214", "N": "0.9999 0.0029 0.2205; 0.1616 0.2470 0.2181; 0.9964 0.1650 0.4747; 0.1490 0.4085 0.4729; 0.9971 0.0035 0.7231; 0.1628 0.2459 0.7252; 0.9969 0.1671 0.9690; 0.1651 0.4131 0.9697; 0.0159 0.5093 0.2196; 0.1574 0.7612 0.2170; 0.0000 0.6655 0.4752; 0.1518 0.9143 0.4722; 0.0013 0.5010 0.7243; 0.1524 0.7592 0.7262; 0.0018 0.6654 0.9685; 0.1656 0.9201 0.9711; 0.3308 0.0043 0.2197; 0.5000 0.2423 0.2206; 0.3305 0.1816 0.4712; 0.5168 0.4082 0.4718; 0.3304 0.9992 0.7236; 0.5001 0.2315 0.7233; 0.3309 0.1675 0.9723; 0.5005 0.4149 0.9718; 0.3336 0.4815 0.2204; 0.4967 0.7649 0.2204; 0.3318 0.6776 0.4725; 0.5127 0.9151 0.4748; 0.3225 0.4905 0.7216; 0.5130 0.7573 0.7236; 0.3312 0.6636 0.9709; 0.4872 0.9137 0.9687; 0.6691 0.9992 0.2236; 0.8334 0.2382 0.2243; 0.6693 0.1640 0.4724; 0.8349 0.4170 0.4751; 0.6720 0.9994 0.7206; 0.8322 0.2526 0.7196; 0.6683 0.1787 0.9716; 0.8371 0.4186 0.9693; 0.6554 0.4936 0.2176; 0.8469 0.7567 0.2246; 0.6689 0.6665 0.4750; 0.8345 0.9158 0.4724; 0.6812 0.5083 0.7267; 0.8364 0.7518 0.7196; 0.6682 0.6689 0.9693; 0.8474 0.9097 0.9716"}}, "run_times": ["one route's r²SCAN+rVV10 relaxations and elastic bands in our DFT code, with starts and steps from PET-MAD (96 atoms): 425 s on 8 vCPUs (AMD EPYC).", "a search for paths with PET-MAD, and its r²SCAN+rVV10 saddles in our DFT code, 2 runs (96 atoms): 2,535 to 6,080 s each on 16 vCPUs (AMD EPYC).", "r²SCAN+rVV10 single points in our DFT code, with a search for lower electronic states and Bader charges (96 atoms): 267 s on 16 vCPUs (AMD EPYC).", "the phases, bands and saddle relaxed again in r²SCAN, in our DFT code, with steps from PET-MAD (96 atoms): 350 s on 8 vCPUs (AMD EPYC).", "r²SCAN single points in our DFT code, with a search for lower electronic states (96 atoms): 106 s on 16 vCPUs (AMD EPYC).", "the phases, bands and saddle relaxed again in PBEsol, in our DFT code, with steps from PET-MAD (96 atoms): 292 s on 8 vCPUs (AMD EPYC).", "PBEsol single points in our DFT code, with a search for lower electronic states (96 atoms): 29 s on 16 vCPUs (AMD EPYC).", "the phases, bands and saddle relaxed again in LDA, in our DFT code, with steps from PET-MAD (96 atoms): 342 s on 8 vCPUs (AMD EPYC).", "LDA single points in our DFT code, with a search for lower electronic states (96 atoms): 17 s on 16 vCPUs (AMD EPYC).", "HSE06 single points in our DFT code, with a search for lower electronic states (96 atoms): 23 s on one H200.", "r²SCAN+rVV10 single points in our DFT code, with a search for lower electronic states and Berry phases (96 atoms): 186 s on 16 vCPUs (AMD EPYC).", "r²SCAN single points in our DFT code, with a search for lower electronic states and Berry phases (96 atoms): 197 s on 16 vCPUs (AMD EPYC).", "PBEsol single points in our DFT code, with a search for lower electronic states and Berry phases (96 atoms): 64 s on 16 vCPUs (AMD EPYC).", "LDA single points in our DFT code, with a search for lower electronic states and Berry phases (96 atoms): 54 s on 16 vCPUs (AMD EPYC)."]}